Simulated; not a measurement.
{"material": "amorphous Er₀.₅Sc₀.₅O₀.₉₁N₀.₃₉ on GaAs", "family": "amorphous insulators on silicon, germanium and other cubic channels", "design": {"channel": "GaAs", "host": "Sc", "guest": "Er", "share": 0.5, "nitrogen": 0.3}, "what": "one periodic stack of amorphous Er₀.₅Sc₀.₅O₀.₉₁N₀.₃₉ and GaAs(001), with two interfaces", "formula": "Er29Ga48Sc29As40N26O60", "method": "A stack is periodic, with two abrupt interfaces on GaAs(001), and has no native oxide, interlayer, hydrogen or fixed charge. Both of the channel's faces end in Ga. The insulator has just enough extra anions to take the electrons of the faces' cut bonds. The insulator was melted and quenched between the faces by the learned potential PET-MAD, with every mass set to 25 u, under restraints that keep the channel whole, its back bonds free of anions, the anions apart and the film unpolarised. Then r²SCAN relaxed it for up to about eight steps at one k-point, with the channel's inner planes held, and lined up the two sides by the potentials at their atoms. The insulator's edges are medians over 6 cells of the glass alone, which PET-MAD quenched and r²SCAN relaxed. They are from PBE0 with 1/ε∞ of exact exchange, in one snapshot of PET-MAD's zero-point and 300 K vibrations. The channel's edges are HSE06's at r²SCAN's lattice, with the valence edge raised as spin–orbit coupling raises r²SCAN's. The code is our DFT code, but for the channel's lattice and spin–orbit shift and the glass's ε∞, which are VASP's.", "check_against_measurements": {"summary": "This method failed its check, against internal photoemission from one group on 12 channels and photoemission from seven groups on silicon. Between channels, a change in the insulator's conduction edge over the channel's valence edge was 0.68 eV off (root mean square), where 0.5 was allowed and predicting no change gives 0.70. A change of insulator was 0.69 eV off for electrons, against 0.64, and 0.87 for holes, against 0.92. Without silica, both were about twice as far off as predicting no change. Against internal photoemission, the conduction edges of insulators other than silica lay 0.5 eV too low on silicon, on average, and 0.5 eV too high on germanium. Barriers for holes were 0.7 eV too high on average, and Al₂O₃'s and HfO₂'s on silicon 0.9 to 2.3 eV too high. Nine of the alloy channels weren't compared, SiGe among them. The channel's gap, which the barrier for electrons subtracts, is unchecked, as are the density, the permittivity and the bonds.", "properties": {}}, "known_limit": "Where our DFT code holds a lanthanide's 4f shell in the core, it uses pslibrary's PAW files with an added f projector. That projector was set by agreement with VASP, so a repeat in VASP isn't wholly independent.", "caveats": ["The potential feels no long-range field, and it sets where the ions near the interface end up, and so the interface's dipole. Melting eight pairs again in r²SCAN moved their mean barriers by up to 0.7 eV, and the standard errors leave that out.", "A stack has a gap if r²SCAN gives it over 0.3 eV at its one k-point. The others are averaged in, and the mean is unsound if they are the majority.", "The learned potential treated Er as Y. DFT has Er with its 4f shell in the core, so the edges leave out any 4f levels.", "By our own rule, a cell is partly crystallised if its cations' strongest Bragg peak is over half a perfect crystal's. Glassy ones have 0.15 to 0.4 of it, and some lie between.", "The hybrid's gaps of these glasses can miss those of real films by about 2 eV either way. Silica's is 9.9 eV against a measured 8.9 (Afanas'ev and Stesmans, 2000)."], "this_stack": {"electron_barrier_ev": 1.085, "hole_barrier_ev": 1.424, "r2scan_gap_at_one_k_point_ev": 0.103}, "mean_of_all_stacks": {"electron_barrier_ev": 1.32, "hole_barrier_ev": 1.184, "percent_with_a_gap": 80.0}, "partly_crystallised": false, "strongest_bragg_peak_of_the_cations": 0.204, "mean_atom_of_the_channel_faces": {"bonds_to_insulator_anions": 1.812, "bonds_to_insulator_cations": 0.062, "bonds_along_the_face": 0.125, "share_with_under_four_bonds": 0.062}, "largest_force_left_ev_angstrom": 0.134, "quench_ps": 13.8, "structure_from_learned_potential": {"lattice_angstrom": [[11.336, 0.0, 0.0], [0.0, 11.336, 0.0], [0.0, 0.0, 32.289]], "sites_fractional": [["Ga", 0.0006, 0.9519, 0.4432], ["Ga", 0.2504, 0.2528, 0.4492], ["Ga", 0.0254, 0.5221, 0.456], ["Ga", 0.2355, 0.7237, 0.436], ["Ga", 0.5315, 0.0287, 0.4411], ["Ga", 0.7253, 0.2163, 0.4255], ["Ga", 0.4583, 0.4769, 0.4471], ["Ga", 0.7625, 0.7818, 0.4351], ["As", 0.119, 0.3751, 0.403], ["As", 0.3759, 0.1306, 0.3996], ["As", 0.1286, 0.8655, 0.3919], ["As", 0.3767, 0.6144, 0.3946], ["As", 0.6179, 0.3833, 0.3999], ["As", 0.893, 0.1171, 0.3967], ["As", 0.6176, 0.8812, 0.3938], ["As", 0.8828, 0.6284, 0.4006], ["Ga", 0.0045, 0.2547, 0.353], ["Ga", 0.2541, 0.0043, 0.3522], ["Ga", 0.9952, 0.7453, 0.3504], ["Ga", 0.2433, 0.4915, 0.3531], ["Ga", 0.4981, 0.2517, 0.3522], ["Ga", 0.7546, 0.0029, 0.351], ["Ga", 0.4979, 0.747, 0.3507], ["Ga", 0.7535, 0.5073, 0.3542], ["As", 0.125, 0.125, 0.3072], ["As", 0.375, 0.375, 0.3072], ["As", 0.125, 0.625, 0.3072], ["As", 0.375, 0.875, 0.3072], ["As", 0.625, 0.125, 0.3072], ["As", 0.875, 0.375, 0.3072], ["As", 0.625, 0.625, 0.3072], ["As", 0.875, 0.875, 0.3072], ["Ga", 0.0, 0.0, 0.2633], ["Ga", 0.25, 0.25, 0.2633], ["Ga", 0.0, 0.5, 0.2633], ["Ga", 0.25, 0.75, 0.2633], ["Ga", 0.5, 0.0, 0.2633], ["Ga", 0.75, 0.25, 0.2633], ["Ga", 0.5, 0.5, 0.2633], ["Ga", 0.75, 0.75, 0.2633], ["As", 0.125, 0.375, 0.2194], ["As", 0.375, 0.125, 0.2194], ["As", 0.125, 0.875, 0.2194], ["As", 0.375, 0.625, 0.2194], ["As", 0.625, 0.375, 0.2194], ["As", 0.875, 0.125, 0.2194], ["As", 0.625, 0.875, 0.2194], ["As", 0.875, 0.625, 0.2194], ["Ga", 0.0, 0.25, 0.1755], ["Ga", 0.25, 0.0, 0.1755], ["Ga", 0.0, 0.75, 0.1755], ["Ga", 0.25, 0.5, 0.1755], ["Ga", 0.5, 0.25, 0.1755], ["Ga", 0.75, 0.0, 0.1755], ["Ga", 0.5, 0.75, 0.1755], ["Ga", 0.75, 0.5, 0.1755], ["As", 0.125, 0.125, 0.1317], ["As", 0.375, 0.375, 0.1317], ["As", 0.125, 0.625, 0.1317], ["As", 0.375, 0.875, 0.1317], ["As", 0.625, 0.125, 0.1317], ["As", 0.875, 0.375, 0.1317], ["As", 0.625, 0.625, 0.1317], ["As", 0.875, 0.875, 0.1317], ["Ga", 0.0016, 0.9997, 0.0893], ["Ga", 0.2396, 0.2575, 0.0882], ["Ga", 0.9994, 0.5022, 0.0875], ["Ga", 0.2496, 0.7522, 0.0855], ["Ga", 0.497, 0.0034, 0.0877], ["Ga", 0.7497, 0.2514, 0.0846], ["Ga", 0.5021, 0.4997, 0.0864], ["Ga", 0.7471, 0.7574, 0.0879], ["As", 0.1208, 0.3807, 0.0405], ["As", 0.3652, 0.1348, 0.0461], ["As", 0.1375, 0.9017, 0.043], ["As", 0.3693, 0.6145, 0.0429], ["As", 0.6333, 0.3849, 0.0372], ["As", 0.8821, 0.1177, 0.0439], ["As", 0.6265, 0.8896, 0.0426], ["As", 0.8838, 0.6408, 0.0473], ["Ga", 0.0115, 0.2329, 0.9978], ["Ga", 0.2202, 0.0678, 0.9928], ["Ga", 0.0042, 0.7833, 0.0041], ["Ga", 0.2976, 0.4438, 0.9976], ["Ga", 0.4502, 0.2883, 0.0029], ["Ga", 0.7883, 0.9865, 0.9925], ["Ga", 0.5135, 0.7336, 0.0076], ["Ga", 0.7437, 0.5539, 0.9973], ["Er", 0.5085, 0.685, 0.911], ["O", 0.9255, 0.3235, 0.5878], ["N", 0.9315, 0.123, 0.766], ["O", 0.3347, 0.2576, 0.8779], ["O", 0.3211, 0.8074, 0.4763], ["Sc", 0.7312, 0.9877, 0.8834], ["N", 0.5378, 0.7782, 0.5716], ["O", 0.0929, 0.9369, 0.4907], ["N", 0.7052, 0.3588, 0.8967], ["O", 0.5238, 0.2863, 0.8044], ["Sc", 0.3085, 0.0496, 0.6169], ["Er", 0.0029, 0.4546, 0.6876], ["Er", 0.4569, 0.2986, 0.6271], ["O", 0.5583, 0.4673, 0.6172], ["O", 0.9803, 0.0183, 0.5889], ["N", 0.9741, 0.7288, 0.5494], ["O", 0.7686, 0.8746, 0.6036], ["O", 0.3441, 0.0297, 0.8545], ["Er", 0.3179, 0.9208, 0.741], ["N", 0.1444, 0.6323, 0.4736], ["Sc", 0.786, 0.1453, 0.8047], ["N", 0.3954, 0.902, 0.636], ["O", 0.1834, 0.0343, 0.782], ["O", 0.7208, 0.7345, 0.7665], ["Sc", 0.3501, 0.8098, 0.5836], ["O", 0.6671, 0.3216, 0.5276], ["O", 0.7651, 0.3168, 0.7996], ["Er", 0.6953, 0.2489, 0.9512], ["O", 0.6932, 0.7312, 0.4844], ["O", 0.3409, 0.3837, 0.4725], ["Er", 0.3782, 0.5021, 0.7022], ["Sc", 0.7832, 0.0304, 0.5015], ["O", 0.8183, 0.8317, 0.8822], ["Sc", 0.9871, 0.1857, 0.6195], ["Sc", 0.8055, 0.9539, 0.6623], ["N", 0.0254, 0.4152, 0.7897], ["Sc", 0.9984, 0.8245, 0.8767], ["N", 0.2141, 0.5033, 0.8414], ["O", 0.3059, 0.3891, 0.6484], ["Sc", 0.4582, 0.8818, 0.8481], ["N", 0.7123, 0.046, 0.946], ["Er", 0.9658, 0.2225, 0.9032], ["O", 0.4605, 0.1195, 0.5898], ["N", 0.0629, 0.5654, 0.6351], ["O", 0.6806, 0.988, 0.8199], ["Sc", 0.2903, 0.9795, 0.4954], ["Er", 0.5824, 0.9637, 0.599], ["Sc", 0.0852, 0.0599, 0.5395], ["Er", 0.6646, 0.4777, 0.6713], ["N", 0.3464, 0.1414, 0.6702], ["O", 0.1349, 0.9239, 0.8952], ["O", 0.0351, 0.8591, 0.8189], ["Er", 0.3727, 0.1768, 0.8066], ["O", 0.8513, 0.1184, 0.6591], ["Er", 0.5419, 0.1758, 0.5261], ["O", 0.8456, 0.5712, 0.8351], ["O", 0.4596, 0.0511, 0.759], ["Er", 0.0788, 0.2164, 0.7975], ["N", 0.6555, 0.1226, 0.4652], ["O", 0.8872, 0.2749, 0.9635], ["Er", 0.8471, 0.4877, 0.7734], ["N", 0.2482, 0.279, 0.7668], ["Er", 0.5132, 0.9916, 0.9552], ["N", 0.5426, 0.3268, 0.6954], ["Sc", 0.2011, 0.9326, 0.8334], ["Sc", 0.2555, 0.8336, 0.9335], ["N", 0.5438, 0.7211, 0.828], ["Er", 0.6473, 0.9308, 0.7567], ["Sc", 0.6268, 0.3223, 0.7557], ["O", 0.6921, 0.6347, 0.8913], ["O", 0.7016, 0.687, 0.6587], ["O", 0.4472, 0.5194, 0.8781], ["O", 0.9422, 0.8208, 0.6582], ["Er", 0.2541, 0.2836, 0.5479], ["O", 0.1574, 0.1694, 0.592], ["Sc", 0.7259, 0.7165, 0.8357], ["Er", 0.5206, 0.1211, 0.6994], ["Sc", 0.8144, 0.73, 0.7085], ["O", 0.4259, 0.8047, 0.9649], ["N", 0.1196, 0.1612, 0.9598], ["Sc", 0.6969, 0.7087, 0.5959], ["Sc", 0.2424, 0.1224, 0.9006], ["O", 0.2381, 0.4793, 0.9457], ["Er", 0.2443, 0.5435, 0.611], ["O", 0.8567, 0.8963, 0.4635], ["N", 0.6328, 0.666, 0.9751], ["Sc", 0.1377, 0.7699, 0.5228], ["N", 0.9202, 0.4839, 0.4984], ["Er", 0.9875, 0.52, 0.5732], ["O", 0.1463, 0.8635, 0.7196], ["Er", 0.5076, 0.7656, 0.5018], ["Sc", 0.3003, 0.4242, 0.8885], ["Sc", 0.8153, 0.4938, 0.8964], ["O", 0.8761, 0.8521, 0.9758], ["O", 0.109, 0.164, 0.8625], ["O", 0.6376, 0.4966, 0.7794], ["N", 0.2687, 0.6723, 0.5562], ["Sc", 0.2051, 0.4512, 0.7762], ["O", 0.9889, 0.4169, 0.8935], ["Sc", 0.9441, 0.8485, 0.5952], ["Er", 0.0077, 0.9399, 0.7581], ["O", 0.0296, 0.2559, 0.6791], ["Er", 0.091, 0.7135, 0.6827], ["O", 0.3159, 0.834, 0.8011], ["O", 0.3712, 0.566, 0.7678], ["O", 0.5685, 0.9015, 0.8979], ["O", 0.0334, 0.6588, 0.8856], ["Er", 0.0583, 0.5611, 0.9421], ["N", 0.7598, 0.5718, 0.563], ["O", 0.9208, 0.1317, 0.512], ["O", 0.8426, 0.1188, 0.8652], ["N", 0.3453, 0.778, 0.8843], ["O", 0.6281, 0.967, 0.6704], ["O", 0.1818, 0.4711, 0.7135], ["O", 0.3282, 0.6548, 0.6627], ["Er", 0.581, 0.477, 0.5498], ["O", 0.1159, 0.7345, 0.9647], ["O", 0.3125, 0.008, 0.9481], ["N", 0.9438, 0.6213, 0.7215], ["Sc", 0.0358, 0.5151, 0.8436], ["N", 0.8603, 0.5736, 0.954], ["O", 0.5107, 0.19, 0.9627], ["O", 0.4943, 0.8171, 0.7338], ["N", 0.2409, 0.9393, 0.5556], ["Er", 0.5943, 0.4203, 0.8447], ["Er", 0.2204, 0.263, 0.6968], ["O", 0.8108, 0.3807, 0.7106], ["O", 0.4738, 0.5662, 0.497], ["O", 0.5457, 0.5915, 0.7052], ["Er", 0.4995, 0.7612, 0.6697], ["Sc", 0.7766, 0.7279, 0.9392], ["O", 0.6769, 0.057, 0.549], ["Sc", 0.8608, 0.2017, 0.7138], ["O", 0.4737, 0.9839, 0.4945], ["O", 0.6929, 0.1458, 0.7429], ["Er", 0.3399, 0.6496, 0.8295], ["Sc", 0.5504, 0.6514, 0.7657], ["O", 0.8261, 0.9089, 0.724], ["N", 0.169, 0.4503, 0.5523], ["Sc", 0.837, 0.6452, 0.5128], ["Er", 0.8546, 0.3131, 0.5249], ["O", 0.4378, 0.3352, 0.5581], ["Sc", 0.2693, 0.5427, 0.5113], ["N", 0.2235, 0.1567, 0.4964]]}, "structure_after_r2scan": {"lattice_angstrom": [[11.336, 0.0, 0.0], [0.0, 11.336, 0.0], [0.0, 0.0, 32.289]], "sites_fractional": [["Ga", 0.9963, 0.9564, 0.4425], ["Ga", 0.2561, 0.2525, 0.4494], ["Ga", 0.0261, 0.5227, 0.4554], ["Ga", 0.2379, 0.7234, 0.4358], ["Ga", 0.5297, 0.023, 0.4403], ["Ga", 0.7258, 0.2153, 0.4251], ["Ga", 0.4644, 0.4794, 0.4462], ["Ga", 0.7621, 0.7845, 0.4365], ["As", 0.1204, 0.3741, 0.4035], ["As", 0.3766, 0.1295, 0.3997], ["As", 0.1283, 0.8652, 0.3931], ["As", 0.3788, 0.6155, 0.3943], ["As", 0.6198, 0.3833, 0.3995], ["As", 0.8934, 0.1173, 0.3957], ["As", 0.6194, 0.8795, 0.3932], ["As", 0.8837, 0.6309, 0.4017], ["Ga", 0.0059, 0.2557, 0.3527], ["Ga", 0.2534, 0.0036, 0.3526], ["Ga", 0.996, 0.7458, 0.3507], ["Ga", 0.2435, 0.4911, 0.3534], ["Ga", 0.4983, 0.2518, 0.3523], ["Ga", 0.7544, 0.0026, 0.3508], ["Ga", 0.4985, 0.7469, 0.3505], ["Ga", 0.7552, 0.5083, 0.3544], ["As", 0.125, 0.125, 0.3072], ["As", 0.375, 0.375, 0.3072], ["As", 0.125, 0.625, 0.3072], ["As", 0.375, 0.875, 0.3072], ["As", 0.625, 0.125, 0.3072], ["As", 0.875, 0.375, 0.3072], ["As", 0.625, 0.625, 0.3072], ["As", 0.875, 0.875, 0.3072], ["Ga", 0.0, 0.0, 0.2633], ["Ga", 0.25, 0.25, 0.2633], ["Ga", 0.0, 0.5, 0.2633], ["Ga", 0.25, 0.75, 0.2633], ["Ga", 0.5, 0.0, 0.2633], ["Ga", 0.75, 0.25, 0.2633], ["Ga", 0.5, 0.5, 0.2633], ["Ga", 0.75, 0.75, 0.2633], ["As", 0.125, 0.375, 0.2194], ["As", 0.375, 0.125, 0.2194], ["As", 0.125, 0.875, 0.2194], ["As", 0.375, 0.625, 0.2194], ["As", 0.625, 0.375, 0.2194], ["As", 0.875, 0.125, 0.2194], ["As", 0.625, 0.875, 0.2194], ["As", 0.875, 0.625, 0.2194], ["Ga", 0.0, 0.25, 0.1755], ["Ga", 0.25, 0.0, 0.1755], ["Ga", 0.0, 0.75, 0.1755], ["Ga", 0.25, 0.5, 0.1755], ["Ga", 0.5, 0.25, 0.1755], ["Ga", 0.75, 0.0, 0.1755], ["Ga", 0.5, 0.75, 0.1755], ["Ga", 0.75, 0.5, 0.1755], ["As", 0.125, 0.125, 0.1317], ["As", 0.375, 0.375, 0.1317], ["As", 0.125, 0.625, 0.1317], ["As", 0.375, 0.875, 0.1317], ["As", 0.625, 0.125, 0.1317], ["As", 0.875, 0.375, 0.1317], ["As", 0.625, 0.625, 0.1317], ["As", 0.875, 0.875, 0.1317], ["Ga", 0.0036, 0.9972, 0.0877], ["Ga", 0.2409, 0.2546, 0.0873], ["Ga", 0.0007, 0.4995, 0.0866], ["Ga", 0.2512, 0.7493, 0.0847], ["Ga", 0.4973, 0.0019, 0.0867], ["Ga", 0.7518, 0.2475, 0.0836], ["Ga", 0.5028, 0.4967, 0.0856], ["Ga", 0.7496, 0.7532, 0.0875], ["As", 0.1169, 0.3715, 0.0385], ["As", 0.3626, 0.1282, 0.0444], ["As", 0.1359, 0.893, 0.0399], ["As", 0.3656, 0.6063, 0.0416], ["As", 0.632, 0.3764, 0.0358], ["As", 0.8785, 0.1091, 0.0413], ["As", 0.6238, 0.8804, 0.0416], ["As", 0.8807, 0.6331, 0.0454], ["Ga", 0.0078, 0.2215, 0.994], ["Ga", 0.2177, 0.058, 0.9901], ["Ga", 0.999, 0.7725, 0.0012], ["Ga", 0.2927, 0.4328, 0.9951], ["Ga", 0.4512, 0.2776, 0.0], ["Ga", 0.7809, 0.9701, 0.9913], ["Ga", 0.5127, 0.7219, 0.006], ["Ga", 0.7423, 0.5383, 0.9956], ["Er", 0.5047, 0.6672, 0.9106], ["O", 0.9272, 0.3226, 0.5846], ["N", 0.9268, 0.0973, 0.765], ["O", 0.3312, 0.2379, 0.8743], ["O", 0.318, 0.8031, 0.4786], ["Sc", 0.728, 0.9684, 0.8836], ["N", 0.5297, 0.7727, 0.5709], ["O", 0.0911, 0.9446, 0.4907], ["N", 0.6977, 0.338, 0.8932], ["O", 0.5172, 0.2715, 0.8065], ["Sc", 0.2952, 0.0392, 0.6086], ["Er", 0.0113, 0.4345, 0.6946], ["Er", 0.4683, 0.2793, 0.6239], ["O", 0.594, 0.4232, 0.6161], ["O", 0.9651, 0.0355, 0.5758], ["N", 0.9753, 0.7228, 0.547], ["O", 0.7603, 0.8837, 0.5912], ["O", 0.3373, 0.0095, 0.8509], ["Er", 0.3017, 0.8946, 0.7427], ["N", 0.1504, 0.6267, 0.4728], ["Sc", 0.7876, 0.1252, 0.8065], ["N", 0.3899, 0.8985, 0.634], ["O", 0.1705, 0.0055, 0.7785], ["O", 0.7065, 0.7302, 0.7727], ["Sc", 0.3459, 0.78, 0.5906], ["O", 0.6584, 0.3305, 0.5205], ["O", 0.767, 0.2936, 0.7944], ["Er", 0.6941, 0.2313, 0.9485], ["O", 0.6901, 0.7316, 0.4849], ["O", 0.3457, 0.3845, 0.4704], ["Er", 0.4001, 0.4923, 0.6984], ["Sc", 0.7773, 0.0393, 0.5018], ["O", 0.8131, 0.8089, 0.8808], ["Sc", 0.9822, 0.1808, 0.6179], ["Sc", 0.7893, 0.9289, 0.6585], ["N", 0.0293, 0.4017, 0.7791], ["Sc", 0.9962, 0.8047, 0.879], ["N", 0.2153, 0.4778, 0.8364], ["O", 0.3222, 0.375, 0.6433], ["Sc", 0.4498, 0.8616, 0.8491], ["N", 0.7077, 0.0312, 0.9441], ["Er", 0.9697, 0.2038, 0.9007], ["O", 0.4373, 0.1144, 0.5785], ["N", 0.0587, 0.5503, 0.6387], ["O", 0.6726, 0.9793, 0.8205], ["Sc", 0.2928, 0.9735, 0.5006], ["Er", 0.5701, 0.9669, 0.5928], ["Sc", 0.0682, 0.0865, 0.5294], ["Er", 0.677, 0.4416, 0.6735], ["N", 0.3541, 0.13, 0.6617], ["O", 0.1336, 0.9108, 0.8937], ["O", 0.0235, 0.8429, 0.82], ["Er", 0.3695, 0.1593, 0.8071], ["O", 0.8587, 0.094, 0.6579], ["Er", 0.5353, 0.1842, 0.5212], ["O", 0.8441, 0.5477, 0.8322], ["O", 0.4478, 0.031, 0.7575], ["Er", 0.0789, 0.1946, 0.792], ["N", 0.6505, 0.1209, 0.4632], ["O", 0.8842, 0.26, 0.9582], ["Er", 0.8414, 0.4622, 0.7722], ["N", 0.2496, 0.2511, 0.7622], ["Er", 0.5105, 0.9766, 0.9544], ["N", 0.5387, 0.3169, 0.6961], ["Sc", 0.1909, 0.9132, 0.8326], ["Sc", 0.2537, 0.8194, 0.9334], ["N", 0.5334, 0.6988, 0.8293], ["Er", 0.636, 0.9236, 0.7599], ["Sc", 0.6188, 0.3042, 0.7588], ["O", 0.6847, 0.6072, 0.8895], ["O", 0.6958, 0.7413, 0.6549], ["O", 0.4382, 0.503, 0.8786], ["O", 0.9434, 0.8356, 0.6441], ["Er", 0.2583, 0.2823, 0.5523], ["O", 0.1534, 0.1621, 0.5885], ["Sc", 0.7234, 0.6938, 0.8367], ["Er", 0.5126, 0.1068, 0.6999], ["Sc", 0.7615, 0.7048, 0.714], ["O", 0.4241, 0.7918, 0.9629], ["N", 0.1171, 0.1498, 0.9552], ["Sc", 0.6961, 0.7175, 0.5927], ["Sc", 0.2378, 0.1029, 0.8979], ["O", 0.2297, 0.4659, 0.9426], ["Er", 0.2384, 0.528, 0.6167], ["O", 0.8526, 0.9033, 0.4644], ["N", 0.6279, 0.6496, 0.9727], ["Sc", 0.1384, 0.764, 0.523], ["N", 0.9229, 0.4814, 0.498], ["Er", 0.9839, 0.52, 0.5758], ["O", 0.1304, 0.8288, 0.7192], ["Er", 0.5064, 0.7646, 0.5022], ["Sc", 0.2935, 0.4035, 0.887], ["Sc", 0.8136, 0.4688, 0.8943], ["O", 0.8701, 0.8385, 0.972], ["O", 0.1079, 0.1472, 0.8566], ["O", 0.6343, 0.4785, 0.78], ["N", 0.2589, 0.652, 0.5587], ["Sc", 0.2162, 0.4267, 0.7723], ["O", 0.9895, 0.3959, 0.8887], ["Sc", 0.9365, 0.8655, 0.5843], ["Er", 0.9986, 0.9148, 0.7591], ["O", 0.0456, 0.2491, 0.6739], ["Er", 0.0328, 0.7088, 0.6788], ["O", 0.3036, 0.8077, 0.8], ["O", 0.3785, 0.5515, 0.7637], ["O", 0.5628, 0.8829, 0.8973], ["O", 0.0366, 0.6374, 0.8801], ["Er", 0.0544, 0.5476, 0.9378], ["N", 0.7598, 0.5709, 0.5626], ["O", 0.9125, 0.1523, 0.5031], ["O", 0.846, 0.0971, 0.8651], ["N", 0.3379, 0.7567, 0.8835], ["O", 0.6129, 0.9815, 0.66], ["O", 0.2061, 0.4492, 0.7083], ["O", 0.3677, 0.6373, 0.6515], ["Er", 0.5831, 0.4738, 0.5514], ["O", 0.1021, 0.724, 0.9583], ["O", 0.3126, 0.9956, 0.9459], ["N", 0.9, 0.5992, 0.7148], ["Sc", 0.0366, 0.4945, 0.839], ["N", 0.8585, 0.5546, 0.9507], ["O", 0.5113, 0.1751, 0.9607], ["O", 0.4913, 0.8054, 0.7326], ["N", 0.2459, 0.9103, 0.5576], ["Er", 0.5825, 0.4109, 0.8463], ["Er", 0.2308, 0.2527, 0.6918], ["O", 0.8178, 0.351, 0.7085], ["O", 0.473, 0.5678, 0.4973], ["O", 0.5808, 0.588, 0.703], ["Er", 0.5065, 0.7635, 0.669], ["Sc", 0.7714, 0.7075, 0.9376], ["O", 0.6679, 0.0772, 0.5479], ["Sc", 0.8478, 0.1714, 0.7139], ["O", 0.4754, 0.9758, 0.4937], ["O", 0.6823, 0.1212, 0.7411], ["Er", 0.3355, 0.6304, 0.8298], ["Sc", 0.5439, 0.6366, 0.7678], ["O", 0.8076, 0.8819, 0.7202], ["N", 0.1739, 0.4554, 0.554], ["Sc", 0.8369, 0.6397, 0.512], ["Er", 0.8454, 0.3235, 0.5245], ["O", 0.4386, 0.3386, 0.5575], ["Sc", 0.2768, 0.5347, 0.5085], ["N", 0.2308, 0.1616, 0.4985]]}, "definitions": "The barrier for holes is the channel's valence edge less the insulator's, and that for electrons is the insulator's conduction edge less the channel's. By our own rule, the glass's valence edge passes over one filled level for every 20 anions, which in oxides usually puts it 0.2 to 0.7 eV under the highest, and with nitrogen can put it further. Its conduction edge passes over up to as many empty levels that are spread over fewer than ten atoms.", "run_times": ["r²SCAN and HSE06 on the channel's crystal in our DFT code (8 atoms): 46 s on 16 vCPUs (Intel Xeon).", "melt, quench and vibrations of the glass with PET-MAD, 6 runs (106 atoms): 970 to 2,035 s each on 4 vCPUs (Intel Xeon).", "r²SCAN relaxation of the glass in our DFT code, 6 runs (106 atoms): 357 to 1,225 s each on 16 vCPUs (AMD EPYC, Intel Xeon).", "levels of the glass in our DFT code, once with HSE06 and twice with dielectric-dependent PBE0, 6 runs (106 atoms): 338 to 876 s each on 16 vCPUs (AMD EPYC, Intel Xeon).", "melt and quench of the insulator on the channel with PET-MAD, 10 runs (232 atoms): 722 to 2,014 s each on 16 vCPUs (AMD EPYC, Intel Xeon).", "r²SCAN relaxation of the stack in our DFT code, 10 runs (232 atoms): 380 to 943 s each on 16 vCPUs (AMD EPYC, Intel Xeon)."]}